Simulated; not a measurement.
{"reaction": "[NbF₅(OH)]⁻ + HF ⇌ [NbF₆(H₂O)]⁻", "what": "Exchange of hydroxide, oxide or water for HF, to give Nb(V) with 6 × fluoride, at a net charge of −1", "ligand": {"name": "fluoride", "as_a_neutral_molecule": "HF", "SMILES_without_its_movable_protons,_and_with_its_donors_numbered": "[F-:1]"}, "about": "An equilibrium in water at 25 °C and infinite dilution, of the sort that decides what wet etches, cleans and polishes dissolve and keep in solution. A complex here has one central atom, and is given in its lowest form found, with whatever number of bound waters that has. Ions and ligands are crossed to fill series, so many of these species would really precipitate, polymerise or react further, or form too slowly to be seen, and none of that is considered.", "series": ["Exchange of hydroxide, oxide or water for HF, to give M(V) with 6 × fluoride, at a net charge of −1", "Exchange of hydroxide, oxide or water for L, with a charge of 0, to give Nb(V) with 6 × L, at a net charge of −1", "Exchange of hydroxide, oxide or water for HF, to give Nb(V) with n × fluoride, at a net charge of −1", "Exchange of hydroxide, oxide or water for HF, to give Nb(V) with 6 × fluoride, at a net charge of q"], "method": {"solvent": "There are two models of the water, both inside a continuum. The fuller one gives each solute 12 explicit outer waters, beyond any that are bound to its centre. The other has no outer waters. The continuum has no hydrogen bonds, and hydrates small or highly charged ions too weakly, so without outer waters a reaction that neutralises charge is often too favourable by many powers of ten.", "structures": "The learned potential OrbMol-v2, with a cheap continuum and corrections from DFT, searched the number of bound waters, the donors, the protons' places, the shape and the conformation. The lowest forms were then relaxed in B3LYP-D4 by PySCF, in C-PCM water with SMD's radii, with def2-SVP on H to F, def2-TZVP on heavier atoms (less the main groups' f functions), and diffuse functions on N, chalcogens and halogens. They were ranked by their free energy in ωB97M-V, the main method, less 8 kJ/mol for each bound water, which is our estimate of its gain from outer waters. The lowest was given outer waters, as were any close second and any likely form with one or two more bound waters, which may last only among outer ones. The lowest of those was then taken, by that method and the potential's vibrations, or by DFT's own where those were in doubt. It's used in every method. The model with no outer waters uses the form from which that cluster was begun, which needn't be its own lowest. Except under its clusters, a species is described below as it is with no outer waters.", "outer_waters": "The learned potential searched about 250 arrangements of the outer waters on that form, and B3LYP-D4 relaxed the whole of the likeliest cluster in which the solute keeps its protons and ligands. Its vibrations are from one-sided differences of DFT's forces, less the potential's estimate of their anharmonic error. A solute X has the chemical potential of X(H₂O)₁₂, less that of (H₂O)₁₂ at a twelfth of the liquid's concentration. One minimum so stands for the liquid's many arrangements. Bound waters may come off as it relaxes, which leaves more than 12 outer ones, and those further ones are subtracted at water's own chemical potential. The solute's conformation isn't searched again among the waters, so it may keep an inner hydrogen bond that they would really open. A free ligand, or an ion with only water's ligands, usually has the mean of two or three independent searches. Any CCSD(T) value with outer waters is ωB97M-V's, plus what CCSD(T) changes in the reaction without them, in which each proton is for this counted as H₃O⁺ less H₂O. There is none if a species has another form among the waters.", "free_energies": "All methods share the terms for nuclear motion: a rigid rotor with B3LYP-D4's unscaled harmonic vibrations, from differences of its forces, with Grimme's free-rotor entropy for modes under about 100 cm⁻¹. Small imaginary wavenumbers, which waters' nearly free turns often give, count as real. The terms include the spin's multiplicity and the symmetry number, which for a complex and its clusters is that of its donors on the nearest ideal polyhedron, halved if it's chiral and its ligand isn't. A linear complex has the whole molecule's, if that is larger. Other forms, conformers and orbital degeneracy aren't counted. Solutes are at 1 mol/L, and water is the pure liquid.", "stand_ins": "So it searched again, with a closed-shell element standing in for the centre, for the forms and outer waters of [NbF₅(OH)]⁻, and for the forms and outer waters of [NbF₆]⁻. DFT relaxed both results with the real element, and the second was taken if it was clearly lower or a new form.", "energies": "Final energies are single points by PySCF, in the def2-TZVPD basis with density fitting, in SMD's continuum of water at 25 °C, with SMD18's radii for Br and I and at least 2 Å for each metal. Elements past Kr have def2's scalar-relativistic core potentials, and there is no other relativity, no spin–orbit coupling and no counterpoise correction. The second continuum is C-PCM, with 1.2 times the van der Waals radii (1.32 Å for H, and at least 2.4 Å for metals) and no surface tensions. The values in a vacuum are on the same structures. There most ions with two or more negative charges don't bind their last electrons, which only the basis holds in. CCSD(T) is a composite estimate of its basis limit in a vacuum, with ωB97M-V's solvation energy added: Hartree–Fock in quadruple zeta, MP2's correlation extrapolated from triple and quadruple zeta (both by PySCF), and Psi4's DLPNO-CCSD(T) less its local MP2 in triple zeta, with its normal cut-offs, but for a tight one on pairs and looser ones on triples. The bases are jun-cc-pV(n+d)Z for H, B to F and Al to Cl, cc-pwCVnZ for the d block, and aug-cc-pwCVnZ less its highest diffuse shell for the heavier p block, with core potentials from Cu on. The d block's outer cores and the heavier p block's d shells are correlated, and other cores are frozen. On 14 small reactions of ours, the local approximation was 0.014 eV (0.6% of their mean size) from canonical CCSD(T) on average, and at most 0.04 eV (3%), and bound every complex a little too weakly. The local approximation can err more for a metal's oxo ions than for other species. On seven such reactions it was within 0.04 eV of canonical CCSD(T) for four, and off by 1.0, 2.2 and 2.3 powers of ten for the rest, the last being for HMnO₄'s pKa with no outer waters, which it puts at −2.0 against the canonical −4.3 (about 50% off).", "water": "With outer waters, a water molecule's chemical potential is the step from (H₂O)₁₂ to (H₂O)₁₃, by the means of about 16 searches of each. Without them, it's that of one molecule in the continuum, at 55.34 mol/L.", "properties": "Charges, spins and Wiberg's bond orders are of ωB97M-V's orbitals in SMD, in intrinsic atomic orbitals that are built on the free atoms' Hartree–Fock orbitals. The frontier levels are that calculation's too, where the lowest empty one is often a diffuse state, and the dipole is about the centre of mass.", "tests": "Of 464 species that were searched again with twice the starts, 13 came out over 14 kJ/mol lower with outer waters, which is 2.5 powers of ten in a constant, and 13 as much higher. The largest fall was 25 kJ/mol. Of 925 searches of outer waters on ions that had several, 1 ended over 25 kJ/mol above their middle one, or the lower of two. Such a stray is left out, but wouldn't be noticed in a complex with a ligand, which nearly always has only one. In 189 reactions with no outer waters, ωB97M-V/def2-QZVPPD was 2.9 kJ/mol from the main method on average (4.2% of their free energies' mean size). In 189 reactions with no outer waters, ωB97M-V by Psi4 was 0.9 kJ/mol from the main method on average (1.3% of their free energies' mean size).", "runs": "The runs below include those on rival forms, whose warnings needn't apply to the forms that are used."}, "results": [{"model": "with 12 outer waters", "equation": "[NbF₅(OH)]⁻ + HF ⇌ [NbF₆(H₂O)]⁻", "known_error": "We found too few measured constants of this sort to check it. As a rough guide, this is the check of our binding constants. Against 553 binding constants that were measured, or follow from measured constants, ωB97M-V's values with 12 outer waters were 2.5 powers of ten off on average (50% of their mean size), with a mean error of +1.8.", "scatter": "Independent searches of one solute's outer waters scatter by about 6 kJ/mol, which here is a standard deviation of about 1.5 in the value.", "log₁₀ K of exchange": {"ωB97M-V": 0.7, "PBE0-D3(BJ)": -2.1, "r²SCAN-D4": -0.5}, "agreement": "The 3 methods differ in sign, and span 2.8. They share the structures and the model of the water, whose errors aren't in that spread."}, {"model": "with no outer waters", "equation": "[NbF₅(OH)]⁻ + HF ⇌ [NbF₆]⁻ + H₂O", "known_error": "We found too few measured constants of this sort to check it. As a rough guide, this is the check of our binding constants. Against 553 binding constants that were measured, or follow from measured constants, ωB97M-V's values with no outer waters were 9.3 powers of ten off on average (185% of their mean size), with a mean error of +9.3.", "log₁₀ K of exchange": {"ωB97M-V": 6.9, "PBE0-D3(BJ)": 6.7, "r²SCAN-D4": 7.7, "LC-ωPBE-D3(BJ)": 7.3, "CCSD(T)": 6.6}, "agreement": "The 5 methods agree in sign, and span 1.1, or 16% of ωB97M-V's value. They share the structures and the model of the water, whose errors aren't in that spread.", "in_another_continuum": {"ωB97M-V in C-PCM": 6.3}}], "free_energy's_parts_kJ_per_mol": {"ωB97M-V energy in a vacuum": -87.4, "ωB97M-V SMD solvation": 31.2, "B3LYP-D4 nuclear motion, with spin and symmetry": 17.2, "total with no outer waters": -39.1, "ωB97M-V change to the model with outer waters": 34.8, "total with 12 outer waters": -4.3}, "species": [{"species": "[NbF₅(OH)]⁻", "spin": "singlet", "coordination_number": 6, "shape": "octahedral", "opposite_each_other": ["F and F", "F and F", "F and OH"], "bonds_to_the_centre": [{"donor": "F", "B3LYP-D4_lengths_Å": [1.933, 1.933, 1.933, 1.933, 1.953], "ωB97M-V_bond_orders": [0.67, 0.67, 0.67, 0.67, 0.61]}, {"donor": "OH", "B3LYP-D4_lengths_Å": [1.862], "ωB97M-V_bond_orders": [1.06]}], "ωB97M-V_charges_e": {"Nb": 2.1, "F, on average": -0.56, "OH": -0.29}, "most_positive_proton": {"on": "O", "ωB97M-V_charge_e": 0.438, "B3LYP-D4_bond_length_Å": 0.966}, "ωB97M-V_levels_eV": {"highest filled": -12.119, "lowest empty": 0.247}, "ωB97M-V_dipole_D": 5.73, "ωB97M-V_SMD_solvation_energy_kJ_per_mol": -233.7, "CCSD_T1_diagnostic": 0.02, "B3LYP-D4_zero_point_energy_kJ_per_mol": 57.4, "symmetry_number": 4, "searched": {"relaxations by the learned potential": 528, "constitutions ranked by DFT": 12, "forms that DFT began to relax": 8}, "its_clusters_with_outer_waters": [{"hydrogen_bonds_given_to_the_outer_waters": 1, "hydrogen_bonds_taken_from_them": 5, "ωB97M-V_charge_on_them_e": -0.01, "B3LYP-D4_bonds_to_the_centre_Å": {"F": [1.917, 1.941, 1.948, 1.981, 2.002], "OH": [1.815]}, "ωB97M-V_chemical_potential_less_that_with_no_outer_waters_kJ_per_mol": 6.7}]}, {"species": "HF", "spin": "singlet", "most_positive_proton": {"on": "F", "ωB97M-V_charge_e": 0.511, "B3LYP-D4_bond_length_Å": 0.936}, "ωB97M-V_most_negative_donor's_charge_e": -0.51, "ωB97M-V_levels_eV": {"highest filled": -14.327, "lowest empty": 2.126}, "ωB97M-V_dipole_D": 2.17, "ωB97M-V_SMD_solvation_energy_kJ_per_mol": -17.9, "CCSD_T1_diagnostic": 0.01, "B3LYP-D4_zero_point_energy_kJ_per_mol": 23.4, "symmetry_number": 1, "searched": {"relaxations by the learned potential": 88, "constitutions ranked by DFT": 1, "forms that DFT began to relax": 1}, "its_clusters_with_outer_waters": [{"hydrogen_bonds_given_to_the_outer_waters": 1, "hydrogen_bonds_taken_from_them": 2, "ωB97M-V_charge_on_them_e": 0.17, "ωB97M-V_chemical_potential_less_that_with_no_outer_waters_kJ_per_mol": -12.1}, {"hydrogen_bonds_given_to_the_outer_waters": 1, "hydrogen_bonds_taken_from_them": 1, "ωB97M-V_charge_on_them_e": 0.16, "ωB97M-V_chemical_potential_less_that_with_no_outer_waters_kJ_per_mol": -9.1}, {"hydrogen_bonds_given_to_the_outer_waters": 1, "hydrogen_bonds_taken_from_them": 2, "ωB97M-V_charge_on_them_e": 0.17, "ωB97M-V_chemical_potential_less_that_with_no_outer_waters_kJ_per_mol": -8.6}]}, {"species": "[NbF₆]⁻", "spin": "singlet", "coordination_number": 6, "shape": "octahedral", "bonds_to_the_centre": [{"donor": "F", "B3LYP-D4_lengths_Å": [1.914, 1.914, 1.914, 1.915, 1.915, 1.915], "ωB97M-V_bond_orders": [0.71, 0.71, 0.71, 0.71, 0.71, 0.71]}], "ωB97M-V_charges_e": {"Nb": 2.18, "F, on average": -0.53}, "ωB97M-V_levels_eV": {"highest filled": -13.325, "lowest empty": -0.087}, "ωB97M-V_dipole_D": 0.01, "ωB97M-V_SMD_solvation_energy_kJ_per_mol": -189.6, "CCSD_T1_diagnostic": 0.0201, "B3LYP-D4_zero_point_energy_kJ_per_mol": 30.7, "B3LYP-D4_symmetric_stretch_of_the_bonds_to_the_centre_cm⁻¹": 655, "symmetry_number": 24, "searched": {"relaxations by the learned potential": 528, "constitutions ranked by DFT": 8, "forms that DFT began to relax": 6}, "B3LYP-D4_harmonic_wavenumbers_cm⁻¹": "104 110 115 189 193 194 241 245 247 546 546 580 580 581 655", "B3LYP-D4_atoms_Å": "Nb 0.000 0.000 0.000; F 1.751 0.214 -0.744; F -0.178 1.902 0.132; F 0.176 -1.902 -0.131; F -0.757 0.052 -1.758; F -1.752 -0.215 0.742; F 0.759 -0.051 1.757", "forms_compared_with_outer_waters": {"about": "Each is from its own search, and as DFT left it. Their free energies are by ωB97M-V and the learned potential's vibrations, and are unsure by about 10 kJ/mol. ", "forms": [{"form": "[NbF₆(H₂O)]⁻", "spin": "singlet", "shape": "capped trigonal prismatic", "donors": {"F": 6, "H₂O": 1}, "free_energy_kJ_per_mol": 0}, {"form": "[NbF₆]⁻", "spin": "singlet", "shape": "octahedral", "donors": {"F": 6}, "free_energy_kJ_per_mol": 8}]}, "its_clusters_with_outer_waters": [{"its_form_in_this_cluster": {"form": "[NbF₆(H₂O)]⁻", "spin": "singlet", "shape": "capped trigonal prismatic", "donors": {"F": 6, "H₂O": 1}}, "hydrogen_bonds_given_to_the_outer_waters": 2, "hydrogen_bonds_taken_from_them": 5, "ωB97M-V_charge_on_them_e": -0.02, "B3LYP-D4_bonds_to_the_centre_Å": {"F": [1.924, 1.934, 1.954, 1.955, 1.958, 1.968], "H₂O": [2.223]}, "ωB97M-V_chemical_potential_less_that_with_no_outer_waters_kJ_per_mol": 22.5}], "the_first_cluster's_B3LYP-D4_atoms_Å": "Nb 0.000 0.000 0.000; F 0.021 -1.653 1.049; F -0.821 0.654 1.649; F 0.035 -0.908 -1.696; F -1.019 1.282 -1.027; F 1.888 -0.549 -0.083; F 1.024 1.640 0.282; O -2.042 -0.868 -0.141; H -2.461 -1.238 0.692; H -2.750 -0.344 -0.625; O -3.955 0.405 -1.439; H -4.007 1.338 -1.103; H -4.816 0.011 -1.235; O -5.069 0.019 2.282; H -5.614 0.031 1.480; H -4.474 -0.763 2.173; O -3.209 -4.428 0.807; H -2.891 -4.126 -0.088; H -3.952 -5.030 0.649; O -3.221 -1.961 1.977; H -3.343 -2.881 1.640; H -2.516 -2.019 2.665; O -0.992 -2.094 3.583; H -0.477 -1.899 2.775; H -0.869 -1.317 4.149; O 0.296 -4.682 -0.858; H 1.099 -4.114 -0.824; H 0.064 -4.877 0.079; O 2.581 -3.093 -0.883; H 2.372 -2.190 -0.568; H 3.264 -3.417 -0.276; O -3.884 2.923 -0.423; H -3.638 2.676 0.508; H -4.732 3.384 -0.348; O -3.203 2.047 2.059; H -3.876 1.333 2.171; H -2.358 1.573 1.936; O -2.076 -3.430 -1.433; H -1.994 -2.511 -1.106; H -1.178 -3.826 -1.299; O -0.692 -5.163 1.716; H -1.635 -5.005 1.479; H -0.653 -6.091 1.994; O 3.796 1.896 0.601; H 3.891 2.840 0.794; H 2.835 1.766 0.484"}], "run_times": ["a search by a learned potential (OrbMol-v2, with a cheap continuum), with single points by B3LYP-D4 in C-PCM water in PySCF, 4 runs (2 to 11 atoms): 18 to 68 s each on 8 vCPUs (AMD EPYC, Intel Xeon).", "relaxation of the likeliest forms by B3LYP-D4 in C-PCM water, in PySCF, 4 runs (2 to 8 atoms): 16 to 176 s each on 4 vCPUs (AMD EPYC).", "a search by a learned potential (OrbMol-v2, with a cheap continuum), with single points and forces by B3LYP-D4 in C-PCM water in PySCF, 2 runs (10 to 11 atoms): 87 to 122 s each on 8 vCPUs (AMD EPYC).", "a search by a learned potential (OrbMol-v2, with a cheap continuum and a closed-shell stand-in for the centre), with single points and forces by B3LYP-D4 in C-PCM water in PySCF, 2 runs (10 to 11 atoms): 86 to 103 s each on 8 vCPUs (AMD EPYC, Intel Xeon).", "relaxation of the likeliest forms by B3LYP-D4 in C-PCM water, in PySCF, 3 runs (10 to 11 atoms): 73 to 191 s each on 8 vCPUs (AMD EPYC, Intel Xeon).", "vibrations by B3LYP-D4 in C-PCM water, in PySCF, 4 runs (2 to 8 atoms): 5 to 143 s each on 4 vCPUs (AMD EPYC, Intel Xeon).", "def2-TZVPD single points in PySCF, in four functionals in SMD water, and in ωB97M-V also in C-PCM and a vacuum, 6 runs (2 to 10 atoms): 9 to 255 s each on 4 vCPUs (AMD EPYC, Intel Xeon).", "a search for forms with more bound waters by a learned potential (OrbMol-v2, with a cheap continuum), with single points by B3LYP-D4 in C-PCM water in PySCF, 2 runs (10 to 11 atoms): 24 to 31 s each on 8 vCPUs (AMD EPYC).", "a search of outer waters by a learned potential (OrbMol-v2, with a cheap continuum), 6 runs (38 to 46 atoms): 374 to 1,410 s each on 32 vCPUs (AMD EPYC, Intel Xeon).", "relaxation with outer waters by B3LYP-D4 in C-PCM water, in PySCF, 9 runs (38 to 46 atoms): 313 to 848 s each on 16 vCPUs (AMD EPYC, Intel Xeon).", "a search of outer waters by a learned potential (OrbMol-v2, with a cheap continuum), with a closed-shell stand-in for the centre, 3 runs (43 to 46 atoms): 846 to 1,372 s each on 32 vCPUs (AMD EPYC).", "vibrations with outer waters by B3LYP-D4 in C-PCM water, in PySCF, 6 runs (38 to 46 atoms): 856 to 1,416 s each on 32 vCPUs (AMD EPYC).", "def2-TZVPD single points in PySCF, in three functionals in SMD water, 3 runs (43 to 46 atoms): 631 to 964 s each on 16 vCPUs (AMD EPYC).", "def2-TZVPD single points in PySCF, in three functionals in SMD water, 3 runs (38 atoms): 551 to 857 s each on 8 vCPUs (AMD EPYC, Intel Xeon)."]}